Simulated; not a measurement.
{"series": "H₂ molecules in amorphous Ga–Zn oxide (Ga:Zn = 2:1)", "what_changes": "the site", "about": "These values are gathered from the members' own records, and the series may have further members that aren't given here. A pair of members is compared in the methods that have both. The methods disagree on it if two put it in opposite orders, each by more than any stated margin, and it's otherwise too close to tell if one is within that margin. Signs are counted likewise. A percentage is null where the mean size is within the margin. Agreement between methods doesn't show that they're right.", "quantities": [{"quantity": "the formation energy at charge 0, where H₂ stays whole, in eV", "methods_and_checks": ["Plane-wave PAW DFT, in periodic amorphous cells of about 72 metal atoms that a learned potential quenched and r²SCAN relaxed. r²SCAN found the structures, and the hybrids are single points there. DD-PBE0 has 1/ε∞ of exact exchange, and HISS is a double range-separated hybrid. \"HSE06, relaxed\" is no single point, but has each structure converged again in HSE06. At each charge DFT relaxed starting structures about the site, and for a full shell that stayed there a learned potential proposed more. The lowest form at the site was taken, which needn't be the lowest in the cell. Where hops were searched, it then settled, step by step, into any lower minimum that it reaches with its electrons kept, either over less than 0.2 eV or, if that minimum is no hop away, by a way no higher than its lowest hop. Values are for the settled form unless they say otherwise. Only intact H₂ was searched, and a split pair may lie lower. Its turning is treated as a harmonic vibration, which is crude in a wide void. A formation energy has the Fermi level at the conduction edge, counts O from ½O₂ and H from ½H₂ at rest, and has Kumagai and Oba's correction for a charge's images. A level (q/q′) is the Fermi level at which those charges tie. Levels are counted from the same method's conduction edge in the perfect cell, with its atoms at rest, so a negative one is in the gap and a positive one in the band. A site that has no such form, as one that traps nothing, has no value. From each method's conduction edge, 29 levels lay on average 0.57 eV higher in r²SCAN than in the RPA with G₀W₀'s edge, and 0.40 higher in HSE06 (19 and 14% of G₀W₀'s gap). DD-PBE0's and HISS's differed from the RPA's by 2 and 5% of it (root mean squares), though their gaps are 17% wider. In a larger sample r²SCAN's offset from the RPA was about 60% greater in Ga₂O₃ than in In-rich films, and HSE06's 35% (from seven and eight levels), so both probably understate a fall in levels with Ga. Shallow forms may ionise in a larger cell, and are commonest in films with little Ga. We found no measured energy of H₂ in such a film, so that is unchecked. In crystalline ZnO, r²SCAN's harmonic H–H stretch was 1.4% under the one that measured lines imply."], "members": [{"member": "cell 1, site 148", "r²SCAN": -0.05, "HSE06": 0.04, "DD-PBE0": 0.03, "HISS": 0.01, "HSE06, relaxed": 0.04}, {"member": "cell 2, site 85", "r²SCAN": 0.17, "HSE06": 0.28, "DD-PBE0": 0.25, "HISS": 0.21, "HSE06, relaxed": 0.28}, {"member": "cell 3, site 163", "r²SCAN": 0.15, "HSE06": 0.25, "DD-PBE0": 0.22, "HISS": 0.18, "HSE06, relaxed": 0.25}, {"member": "cell 4, site 164", "r²SCAN": 0.09, "HSE06": 0.2, "DD-PBE0": 0.17, "HISS": 0.13, "HSE06, relaxed": 0.2}, {"member": "cell 5, site 141", "r²SCAN": -0.02, "HSE06": 0.07, "DD-PBE0": 0.06, "HISS": 0.04, "HSE06, relaxed": 0.07}, {"member": "cell 6, site 140", "r²SCAN": 0.0, "HSE06": 0.11, "DD-PBE0": 0.1, "HISS": 0.07, "HSE06, relaxed": 0.11}, {"member": "cell 7, site 84", "r²SCAN": -0.05, "HSE06": 0.03, "DD-PBE0": -0.01, "HISS": -0.09, "HSE06, relaxed": 0.06}, {"member": "cell 8, site 104", "r²SCAN": 0.03, "HSE06": 0.14, "DD-PBE0": 0.12, "HISS": 0.1, "HSE06, relaxed": 0.14}], "agreement": {"margin": 0.05, "all methods": {"on_each_member's_sign": {"agree": 3, "disagree": 1, "too_close_to_tell": 4}, "on_each_pair's_order": {"agree": 17, "disagree": 0, "too_close_to_tell": 11}}, "HSE06 against r²SCAN": {"on_each_member's_sign": {"agree": 3, "disagree": 0, "too_close_to_tell": 5}, "on_each_pair's_order": {"agree": 18, "disagree": 0, "too_close_to_tell": 10}, "mean_difference": 0.1, "mean_absolute_difference_as_percent_of_the_mean_size": 142.9, "mean_absolute_difference_in_changes_between_members_as_percent_of_their_mean_size": 13.1}, "DD-PBE0 against r²SCAN": {"on_each_member's_sign": {"agree": 3, "disagree": 0, "too_close_to_tell": 5}, "on_each_pair's_order": {"agree": 17, "disagree": 0, "too_close_to_tell": 11}, "mean_difference": 0.0775, "mean_absolute_difference_as_percent_of_the_mean_size": 110.7, "mean_absolute_difference_in_changes_between_members_as_percent_of_their_mean_size": 17.9}, "HISS against r²SCAN": {"on_each_member's_sign": {"agree": 3, "disagree": 0, "too_close_to_tell": 5}, "on_each_pair's_order": {"agree": 17, "disagree": 0, "too_close_to_tell": 11}, "mean_difference": 0.0413, "mean_absolute_difference_as_percent_of_the_mean_size": 73.2, "mean_absolute_difference_in_changes_between_members_as_percent_of_their_mean_size": 36.2}, "HSE06, relaxed against r²SCAN": {"on_each_member's_sign": {"agree": 3, "disagree": 0, "too_close_to_tell": 5}, "on_each_pair's_order": {"agree": 18, "disagree": 0, "too_close_to_tell": 10}, "mean_difference": 0.104, "mean_absolute_difference_as_percent_of_the_mean_size": 148.2, "mean_absolute_difference_in_changes_between_members_as_percent_of_their_mean_size": 9.3}}}, {"quantity": "the barrier of the lowest hop found at charge 0 (H₂ moves to another place), in eV", "methods_and_checks": ["Plane-wave PAW DFT, in periodic amorphous cells of about 72 metal atoms that a learned potential quenched and r²SCAN relaxed. r²SCAN found the structures, and the hybrids are single points there. DD-PBE0 has 1/ε∞ of exact exchange, and HISS is a double range-separated hybrid. \"HSE06, relaxed\" is no single point, but has each structure converged again in HSE06. At each charge DFT relaxed starting structures about the site, and for a full shell that stayed there a learned potential proposed more. The lowest form at the site was taken, which needn't be the lowest in the cell. Where hops were searched, it then settled, step by step, into any lower minimum that it reaches with its electrons kept, either over less than 0.2 eV or, if that minimum is no hop away, by a way no higher than its lowest hop. Values are for the settled form unless they say otherwise. Only intact H₂ was searched, and a split pair may lie lower. Its turning is treated as a harmonic vibration, which is crude in a wide void. A hop moves an O or H by over 1.5 Å to another site, or changes what an H is bonded to. It keeps any trapped electrons at every minimum and saddle on its way, and in r²SCAN has a barrier back of at least 0.15 eV. Its barrier is r²SCAN's highest saddle over the start, with no zero-point energy or correction for images. Where it has several, those within 0.1 eV of that one were tested too, and some lower ones, as where its prefactor is large. Its rate adds the waiting time over any of them that lengthens the wait by a quarter or more in some method. An untested one may still be the slowest. A rate is along that one way, and counts no time in any minimum but the start. A hop's end may fall further. A single hop may be undone, so these aren't the activation energies of diffusion. A hop is a site's lowest of its sort in r²SCAN, even where the defect would sooner ionise. A site has no value where none of that sort was converged, and may have none where its search suggests a lower one, so those that have one needn't be typical. Nor has it one in a method in which the hop is shallow, with a filled level at its start or a counted saddle over the conduction edge or within 0.3 eV of it. Against the RPA at the same structures, 36 barriers of defects with H were on average 12% lower in r²SCAN, and 7 to 8% in HSE06 and DD-PBE0, while HISS's scattered by 12%. For 24 of bare vacancies, the root mean square difference was 5% in HSE06 and DD-PBE0, 10% in r²SCAN and 14% in HISS. Converged again in cells eight times as large, in r²SCAN at the lower cutoff, 61 barriers moved by 0.10 eV (root mean square; 12% of their mean), and most where the defect rearranges the film widely. Nine more had saddles whose filled level lay over r²SCAN's conduction edge or within 0.3 eV of it, and at least four of those ionised. Even with their electrons kept at the defect, the nine fell by 25% on average (17% in HSE06 at those structures), and two by over 75%. We found no measured barrier or rate that is known to be this defect's, so these values are unchecked. Models of films' anneals and transistors' drift that were built on like calculations have missed their tests against measurements."], "members": [{"member": "cell 1, site 148", "r²SCAN": 0.47, "HSE06": 0.46, "DD-PBE0": 0.4, "HISS": 0.31, "HSE06, relaxed": 0.47}, {"member": "cell 2, site 85", "r²SCAN": 0.33, "HSE06": 0.33, "DD-PBE0": 0.32, "HISS": 0.32, "HSE06, relaxed": 0.33}, {"member": "cell 3, site 163", "r²SCAN": 1.37, "HSE06": 1.39, "DD-PBE0": 1.41, "HISS": 1.48, "HSE06, relaxed": 1.39}, {"member": "cell 4, site 164", "r²SCAN": 0.61, "HSE06": 0.64, "DD-PBE0": 0.65, "HISS": 0.67, "HSE06, relaxed": 0.64}, {"member": "cell 5, site 141", "r²SCAN": 0.95, "HSE06": 0.96, "DD-PBE0": 0.94, "HISS": 0.92, "HSE06, relaxed": 0.96}, {"member": "cell 6, site 140", "r²SCAN": 0.48, "HSE06": 0.48, "DD-PBE0": 0.47, "HISS": 0.47, "HSE06, relaxed": 0.48}, {"member": "cell 7, site 84", "r²SCAN": 1.15, "HSE06": 1.12, "DD-PBE0": 1.06, "HISS": 1.01, "HSE06, relaxed": 1.12}, {"member": "cell 8, site 104", "r²SCAN": 0.51, "HSE06": 0.5, "DD-PBE0": 0.49, "HISS": 0.48, "HSE06, relaxed": 0.5}], "agreement": {"margin": 0.05, "all methods": {"on_each_member's_sign": {"agree": 8, "disagree": 0}, "on_each_pair's_order": {"agree": 24, "disagree": 0, "too_close_to_tell": 4}}, "HSE06 against r²SCAN": {"on_each_member's_sign": {"agree": 8, "disagree": 0}, "on_each_pair's_order": {"agree": 25, "disagree": 0, "too_close_to_tell": 3}, "mean_difference": 0.00125, "mean_absolute_difference_as_percent_of_the_mean_size": 1.9, "mean_absolute_difference_in_changes_between_members_as_percent_of_their_mean_size": 5.2}, "DD-PBE0 against r²SCAN": {"on_each_member's_sign": {"agree": 8, "disagree": 0}, "on_each_pair's_order": {"agree": 25, "disagree": 0, "too_close_to_tell": 3}, "mean_difference": -0.0163, "mean_absolute_difference_as_percent_of_the_mean_size": 4.9, "mean_absolute_difference_in_changes_between_members_as_percent_of_their_mean_size": 12.2}, "HISS against r²SCAN": {"on_each_member's_sign": {"agree": 8, "disagree": 0}, "on_each_pair's_order": {"agree": 24, "disagree": 0, "too_close_to_tell": 4}, "mean_difference": -0.0262, "mean_absolute_difference_as_percent_of_the_mean_size": 9.4, "mean_absolute_difference_in_changes_between_members_as_percent_of_their_mean_size": 24.4}, "HSE06, relaxed against r²SCAN": {"on_each_member's_sign": {"agree": 8, "disagree": 0}, "on_each_pair's_order": {"agree": 25, "disagree": 0, "too_close_to_tell": 3}, "mean_difference": 0.0025, "mean_absolute_difference_as_percent_of_the_mean_size": 1.7, "mean_absolute_difference_in_changes_between_members_as_percent_of_their_mean_size": 4.9}}}, {"quantity": "the barrier of the lowest hop found at charge 0 (from H₂ to one H on metal and a hydroxyl), in eV", "methods_and_checks": ["Plane-wave PAW DFT, in periodic amorphous cells of about 72 metal atoms that a learned potential quenched and r²SCAN relaxed. r²SCAN found the structures, and the hybrids are single points there. DD-PBE0 has 1/ε∞ of exact exchange, and HISS is a double range-separated hybrid. \"HSE06, relaxed\" is no single point, but has each structure converged again in HSE06. At each charge DFT relaxed starting structures about the site, and for a full shell that stayed there a learned potential proposed more. The lowest form at the site was taken, which needn't be the lowest in the cell. Where hops were searched, it then settled, step by step, into any lower minimum that it reaches with its electrons kept, either over less than 0.2 eV or, if that minimum is no hop away, by a way no higher than its lowest hop. Values are for the settled form unless they say otherwise. Only intact H₂ was searched, and a split pair may lie lower. Its turning is treated as a harmonic vibration, which is crude in a wide void. A hop moves an O or H by over 1.5 Å to another site, or changes what an H is bonded to. It keeps any trapped electrons at every minimum and saddle on its way, and in r²SCAN has a barrier back of at least 0.15 eV. Its barrier is r²SCAN's highest saddle over the start, with no zero-point energy or correction for images. Where it has several, those within 0.1 eV of that one were tested too, and some lower ones, as where its prefactor is large. Its rate adds the waiting time over any of them that lengthens the wait by a quarter or more in some method. An untested one may still be the slowest. A rate is along that one way, and counts no time in any minimum but the start. A hop's end may fall further. A single hop may be undone, so these aren't the activation energies of diffusion. A hop is a site's lowest of its sort in r²SCAN, even where the defect would sooner ionise. A site has no value where none of that sort was converged, and may have none where its search suggests a lower one, so those that have one needn't be typical. Nor has it one in a method in which the hop is shallow, with a filled level at its start or a counted saddle over the conduction edge or within 0.3 eV of it. Against the RPA at the same structures, 36 barriers of defects with H were on average 12% lower in r²SCAN, and 7 to 8% in HSE06 and DD-PBE0, while HISS's scattered by 12%. For 24 of bare vacancies, the root mean square difference was 5% in HSE06 and DD-PBE0, 10% in r²SCAN and 14% in HISS. Converged again in cells eight times as large, in r²SCAN at the lower cutoff, 61 barriers moved by 0.10 eV (root mean square; 12% of their mean), and most where the defect rearranges the film widely. Nine more had saddles whose filled level lay over r²SCAN's conduction edge or within 0.3 eV of it, and at least four of those ionised. Even with their electrons kept at the defect, the nine fell by 25% on average (17% in HSE06 at those structures), and two by over 75%. We found no measured barrier or rate that is known to be this defect's, so these values are unchecked. Models of films' anneals and transistors' drift that were built on like calculations have missed their tests against measurements."], "members": [{"member": "cell 1, site 148", "r²SCAN": 0.7, "HSE06": 0.68, "DD-PBE0": 0.69, "HISS": 0.72, "HSE06, relaxed": 0.68}, {"member": "cell 3, site 163", "r²SCAN": 0.63, "HSE06": 0.64, "DD-PBE0": 0.65, "HISS": 0.7, "HSE06, relaxed": 0.64}, {"member": "cell 4, site 164", "r²SCAN": 0.45, "HSE06": 0.46, "DD-PBE0": 0.5, "HISS": 0.59, "HSE06, relaxed": 0.46}, {"member": "cell 5, site 141", "r²SCAN": 1.01, "HSE06": 1.08, "DD-PBE0": 1.12, "HISS": 1.23, "HSE06, relaxed": 1.08}, {"member": "cell 6, site 140", "r²SCAN": 0.56, "HSE06": 0.58, "DD-PBE0": 0.62, "HISS": 0.69, "HSE06, relaxed": 0.58}, {"member": "cell 7, site 84", "r²SCAN": 0.88, "HSE06": 0.93, "DD-PBE0": 1.01, "HISS": 1.15, "HSE06, relaxed": 0.93}, {"member": "cell 8, site 104", "r²SCAN": 0.86, "HSE06": 0.96, "DD-PBE0": 1.07, "HISS": 1.29, "HSE06, relaxed": 0.96}], "agreement": {"margin": 0.05, "all methods": {"on_each_member's_sign": {"agree": 7, "disagree": 0}, "on_each_pair's_order": {"agree": 16, "disagree": 1, "too_close_to_tell": 4}}, "HSE06 against r²SCAN": {"on_each_member's_sign": {"agree": 7, "disagree": 0}, "on_each_pair's_order": {"agree": 19, "disagree": 0, "too_close_to_tell": 2}, "mean_difference": 0.0343, "mean_absolute_difference_as_percent_of_the_mean_size": 5.5, "mean_absolute_difference_in_changes_between_members_as_percent_of_their_mean_size": 20.4}, "DD-PBE0 against r²SCAN": {"on_each_member's_sign": {"agree": 7, "disagree": 0}, "on_each_pair's_order": {"agree": 17, "disagree": 0, "too_close_to_tell": 4}, "mean_difference": 0.0814, "mean_absolute_difference_as_percent_of_the_mean_size": 11.6, "mean_absolute_difference_in_changes_between_members_as_percent_of_their_mean_size": 36.9}, "HISS against r²SCAN": {"on_each_member's_sign": {"agree": 7, "disagree": 0}, "on_each_pair's_order": {"agree": 16, "disagree": 1, "too_close_to_tell": 4}, "mean_difference": 0.183, "mean_absolute_difference_as_percent_of_the_mean_size": 25.1, "mean_absolute_difference_in_changes_between_members_as_percent_of_their_mean_size": 67.5}, "HSE06, relaxed against r²SCAN": {"on_each_member's_sign": {"agree": 7, "disagree": 0}, "on_each_pair's_order": {"agree": 19, "disagree": 0, "too_close_to_tell": 2}, "mean_difference": 0.0343, "mean_absolute_difference_as_percent_of_the_mean_size": 5.5, "mean_absolute_difference_in_changes_between_members_as_percent_of_their_mean_size": 20.4}}}]}